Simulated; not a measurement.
{"formula": "C12H16Br2", "space_group": "P2_1/c", "property": "electric field gradients and quadrupole couplings", "method": {"name": "r²SCAN+rVV10", "program": "dft", "known_error": "In our tests on 74 crystals, 83 quadrupole couplings of various elements lay typically 10% from the measured ones, and within 25% four times in five, though small ones can be far off."}, "notes": ["The gradients are for atoms at rest. Vzz is the tensor's principal value of largest size. A coupling is the size of eQVzz/h, for the isotope's tabulated quadrupole moment Q (Stone, IAEA, INDC(NDS)-0833, 2021). A site's number counts its element's sites in the structure's order.", "Our tests had no ²H. Where water or a CH₃, NH₃ or NH₄ group turns, a measured coupling is an average, and can be far smaller.", "The remaining notes are on the crystal's structure and ground state.", "In a crystal of molecules, the gap in r²SCAN+rVV10 was typically 35 to 45% narrower than by G₀W₀ in our tests."], "caution": "Some of these results are doubtful; see the notes after them.", "values": {"sites": {"C1": {"Vzz_1e21_V_per_m2": 2.47, "asymmetry": 0.38}, "C2": {"Vzz_1e21_V_per_m2": 2.01, "asymmetry": 0.7}, "C3": {"Vzz_1e21_V_per_m2": 0.72, "asymmetry": 0.8}, "C4": {"Vzz_1e21_V_per_m2": 2.53, "asymmetry": 0.34}, "C5": {"Vzz_1e21_V_per_m2": 4.85, "asymmetry": 0.18}, "C6": {"Vzz_1e21_V_per_m2": 0.76, "asymmetry": 0.8}, "H1": {"Vzz_1e21_V_per_m2": 2.78, "asymmetry": 0.03, "isotope": "2H", "quadrupole_coupling_size_MHz": 0.192, "highest_NQR_line_MHz": 0.146}, "H2": {"Vzz_1e21_V_per_m2": 2.83, "asymmetry": 0.03, "isotope": "2H", "quadrupole_coupling_size_MHz": 0.196, "highest_NQR_line_MHz": 0.148}, "H3": {"Vzz_1e21_V_per_m2": 2.8, "asymmetry": 0.03, "isotope": "2H", "quadrupole_coupling_size_MHz": 0.193, "highest_NQR_line_MHz": 0.147}, "H4": {"Vzz_1e21_V_per_m2": 2.74, "asymmetry": 0.02, "isotope": "2H", "quadrupole_coupling_size_MHz": 0.19, "highest_NQR_line_MHz": 0.143}, "H5": {"Vzz_1e21_V_per_m2": 2.81, "asymmetry": 0.02, "isotope": "2H", "quadrupole_coupling_size_MHz": 0.194, "highest_NQR_line_MHz": 0.147}, "H6": {"Vzz_1e21_V_per_m2": 2.77, "asymmetry": 0.02, "isotope": "2H", "quadrupole_coupling_size_MHz": 0.191, "highest_NQR_line_MHz": 0.144}, "H7": {"Vzz_1e21_V_per_m2": 2.8, "asymmetry": 0.04, "isotope": "2H", "quadrupole_coupling_size_MHz": 0.194, "highest_NQR_line_MHz": 0.147}, "H8": {"Vzz_1e21_V_per_m2": 2.77, "asymmetry": 0.03, "isotope": "2H", "quadrupole_coupling_size_MHz": 0.192, "highest_NQR_line_MHz": 0.145}, "Br": {"Vzz_1e21_V_per_m2": 69.5, "asymmetry": 0.01, "Vzz_axis": "towards a neighbouring C", "isotope": "79Br", "quadrupole_coupling_size_MHz": 519, "highest_NQR_line_MHz": 260}}}, "structure": {"cell": {"a": 7.889, "b": 4.267, "c": 16.49, "beta": 94.16}, "sites": [["C", "4e", 0.0549, 0.0469, 0.4212], ["C", "4e", 0.0959, 0.6848, 0.0552], ["C", "4e", 0.1046, 0.0897, 0.3355], ["C", "4e", 0.1537, 0.6338, 0.9776], ["C", "4e", 0.1935, 0.6027, 0.6124], ["C", "4e", 0.3216, 0.73, 0.4579], ["H", "4e", -0.0077, 0.0927, 0.2928], ["H", "4e", 0.1172, 0.4897, 0.656], ["H", "4e", 0.1867, 0.5984, 0.8171], ["H", "4e", 0.1736, 0.3091, 0.3273], ["H", "4e", 0.267, 0.0725, 0.0828], ["H", "4e", 0.3123, 0.4779, 0.4458], ["H", "4e", 0.3719, 0.6598, 0.9052], ["H", "4e", 0.416, 0.7605, 0.509], ["Br", "4e", 0.3696, 0.6641, 0.1832]], "relaxed_in": "r²SCAN+rVV10", "starting_structure": "a measured one from the Crystallography Open Database"}, "ground_state": {"method": "r²SCAN+rVV10", "program": "dft", "energy_above_hull_meV_per_atom": 72, "magnetic_order": "none"}, "notes_on_the_results": {"notes": ["Among the atoms of Br, Vzz lies along 2 different directions.", "By Löwdin's projections, Br's p orbital along the axis of Vzz holds 1.25 electrons, and the two across it 1.96 each on average. These counts move charge from anions to cations, so they compare only between sites with like neighbours, and to about 0.03 electron. In our tests such counts followed large changes of a gradient, but not always those of about 10%.", "Where the asymmetry is near 1, Vzz's sign and axis say little.", "The remaining notes are on the crystal's structure and ground state.", "Its volume ends 6% smaller than in the measured structure from which it began. The calculation leaves out thermal and zero-point expansion."]}, "run_times": {"this_property": ["r²SCAN+rVV10 single point with electric field gradients (60 atoms, 80 k-points): 11 s on 16 vCPUs (AMD EPYC).", "r²SCAN+rVV10 single point (60 atoms, 80 k-points): 27 s on 16 vCPUs (Intel Xeon).", "Together these used 10 vCPU-minutes."]}}